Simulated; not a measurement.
{"formula": "CaLaAu2", "space_group": "Fm-3m", "property": "relaxed structure and formation energy", "method": {"name": "r²SCAN", "program": "our DFT code", "known_error": "On alloys and other crystals with few anions or none in our tests, it missed measured formation enthalpies by 0.05 eV per atom and volumes by 1.5% on average. Its competing phases and elements may have used one too. Put on one zero, their energies agreed within 0.13 meV per atom in nine of ten, but about one magnetic run in fifty ended in another state."}, "notes": ["A learned potential took the relaxation's first steps, and DFT finished it. No distortion of lower symmetry was looked for, except any that an order of spins or orbitals brings, so the crystal may be unstable against one.", "The values with spin–orbit coupling rest on a further run, with no atom moved. All the others leave it out. In our tests on six compounds, our DFT code and VASP differed by 0.01 eV per atom on average in the coupling's effect on the formation energy.", "The hull is built from a list of measured and predicted phases of these elements, in the same method. Most of those were relaxed by a learned potential and then loosely by DFT, which in a few left the potential's cell as it was.", "In our tests the cohesive energies of 22 transition metals missed by 0.4 eV per atom on average, and a compound carries its elements' errors in proportion.", "The states at the Fermi level are averaged over about 0.1 eV.", "The formation energy is relative to fcc Ca, double hcp La and fcc Au.", "The relaxed crystal is itself among the listed phases, one from the Materials Project."], "structure": {"cell": {"a": 7.388}, "sites": [["Ca", "4a", 0, 0, 0], ["La", "4b", 0.5, 0.5, 0.5], ["Au", "8c", 0.25, 0.25, 0.25]], "relaxed_in": "r²SCAN", "before_relaxation": {"source": "a calculated one from the Alexandria database", "space_group": "Fm-3m", "cell": {"a": 7.425}, "sites": [["Ca", "4a", 0, 0, 0], ["La", "4b", 0.5, 0.5, 0.5], ["Au", "8c", 0.25, 0.25, 0.25]]}}, "values": {"formation_energy_eV_per_atom": -0.866, "energy_above_hull_meV_per_atom": 17, "cohesive_energy_eV_per_atom": 4.08, "band_gap_eV": 0.0, "states_at_fermi_level_per_eV_per_atom": 0.7, "unenhanced_sommerfeld_coefficient_mJ_per_K2_per_mol_of_atoms": 1.65, "density_g_per_cm3": 9.44, "volume_Å3_per_atom": 25.2, "magnetic_order": "none", "formation_energy_with_spin_orbit_eV_per_atom": -0.876, "band_gap_with_spin_orbit_eV": 0.0, "states_at_fermi_level_with_spin_orbit_per_eV_per_atom": 0.72, "dimensions_of_bonding": 3, "is_polar": false, "nearest_neighbours_Å": {"Ca–Au": 3.2, "La–Au": 3.2}, "neighbours": {"Ca": "8 Au at 3.20 Å and 6 La at 3.69 Å", "La": "8 Au at 3.20 Å and 6 Ca at 3.69 Å", "Au": "4 La at 3.20 Å and 4 Ca at 3.20 Å"}, "shortest_distances_of_other_pairs_Å": {"Au–Au": 3.69}, "lowest_mixture_of_other_formulas": [{"formula": "LaAu", "space_group": "Cmcm", "share_of_atoms": 0.5, "formation_energy_eV_per_atom": -0.9, "structure_is_from": "the Materials Project"}, {"formula": "CaAu", "space_group": "P2_1/m", "share_of_atoms": 0.5, "formation_energy_eV_per_atom": -0.853, "structure_is_by_analogy": true}], "energy_above_that_mixture_meV_per_atom": 11}, "notes_on_the_results": {"notes": ["The crystal lies 17 meV per atom above another structure of this formula, one built by analogy with a form of LaEuAu₂, in space group P2_1/m. That structure has a formation energy of −0.883 eV per atom and 26.5 Å³ per atom, and is listed with 8 atoms in its primitive cell. On its own mesh of k-points, that structure's gap is zero in r²SCAN.", "No lower state came from starting with parallel or opposed spins."]}, "run_times": {"relaxation_and_ground_state": ["The learned potential PET-MAD, first guess at the structure, which DFT may not use (4 atoms): 17 s on 4 vCPUs (Intel Xeon).", "Our DFT code, r²SCAN single point, 9 runs: from 5 s (4 atoms, 7×7×7 k-mesh, light settings) to 17 s (8 atoms, 256 k-points, spin-polarised, light settings) on 4 vCPUs (AMD EPYC), summing to 76 s.", "Our DFT code, r²SCAN relaxation, 2 runs (4 atoms, 4 steps): 8 s (7×7×7 k-mesh) and 17 s (13×13×13 k-mesh) on 4 vCPUs (AMD EPYC).", "Our DFT code, r²SCAN single point with band energies (4 atoms, 432 k-points, bands at 96 k-points): 11 s on 4 vCPUs (AMD EPYC).", "Our DFT code, r²SCAN single point with density of states (4 atoms, 11×11×11 k-mesh): 10 s on 4 vCPUs (AMD EPYC).", "Our DFT code, r²SCAN+SOC single point with density of states (4 atoms, 11×11×11 k-mesh): 11 s on 16 vCPUs (AMD EPYC).", "Together these used 12 vCPU-minutes."]}}